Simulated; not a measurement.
{"material": "amorphous SiO₂/largely crystalline HfO₂ with an oxide layer of 75% Ti and 25% Li", "family": "dipole layers between amorphous silica and largely crystalline hafnia", "design": {"dopant": "Li", "codopant": "Ti", "share": 75}, "added_cations_1e14_per_cm2": {"Li": 1.81, "Ti": 5.44}, "method": "Learned potentials made this structure. NEP89 quenched the two films, and PET-MAD relaxed them, and then, with every mass set to 25 u, melted the middle of the stack at 5000 K, held it at 3200 K for 4.5 ps, cooled it to 1400 K in 9 ps and then to 100 K, and relaxed it. r²SCAN at 500 eV (PAW, Γ point, dipole correction) then relaxed it for up to 12 steps, towards 0.12 eV/Å. Atoms tagged 0 stayed where the potentials put them, and those tagged 2 moved as one body. The undoped stacks' and crystalline oxides' values were calculated beforehand in the DFT code, with the same PAW files. A threshold shift is the vacuum step of a blank, which is the same stack with a layer of HfO₂, less this stack's.", "check_against_measurements": "This method missed its check: for six elements, differences between mean shifts were 0.32 V off, where 0.25 was allowed and predicting no change gives 0.44. That supports a large change's direction, and not its size. The other quantities are unchecked. No measured shift was compared for Li. Measured with Ti alone, in other stacks: about +0.25 V for 1 nm of its oxide (Maeng et al., Applied Physics Letters 96, 082905, 2010).", "limits": "There is no silicon channel, gate metal or fixed charge, and the layer was put at the interface by hand. The potentials have no explicit long-range electrostatics. PET-MAD's energies favour large dipoles more than r²SCAN's do, so it probably exaggerates differences between layers. The slab's free faces can set its gap. The melt's height is fixed by an assumed volume for each oxide, which the added thickness mostly repeats.", "note": "This is one small glass. Its step scatters from glass to glass by 0.6 to 1.2 V, depending on the layer, so only the mean of many is a prediction. A state's shares are as the DFT code divides it among the atoms, and another division would give other shares.", "zero_of_the_shifts": "The blank only adds HfO₂ to HfO₂, which should shift nothing, yet its vacuum step lies 0.26 ± 0.05 V from that of the stack with no layer, for an unknown cause. So the zero of these shifts is unsure by about that much, and those from the blank were mostly more negative than the measured ones.", "threshold_shift_of_all_cells_V": {"mean": -0.454, "standard_error": 0.077, "cells": 128, "mean_from_the_stack_with_no_layer": -0.189}, "r2SCAN": {"vacuum_step_hafnia_less_silica_eV": -1.804, "slab_gap_eV": 3.527, "highest_filled_state_shares": {"Si": 0.0, "O": 0.93, "Hf": 0.03, "Ti": 0.02, "Li": 0.01}, "lowest_empty_state_shares": {"Si": 0.0, "O": 0.2, "Hf": 0.05, "Ti": 0.75, "Li": 0.0}, "threshold_shift_V": -0.128, "largest_force_left_eV_per_angstrom": 0.091, "dopants": {"Li": {"effective_coordination_number": 3.39, "oxygen_bond_angstrom": 2.002, "share_of_its_oxygens_on_Si": 0.14, "share_of_its_oxygens_on_Hf": 0.86}, "Ti": {"effective_coordination_number": 4.56, "oxygen_bond_angstrom": 1.885, "share_of_its_oxygens_on_Si": 0.3, "share_of_its_oxygens_on_Hf": 0.78}}, "Si_O_Si_bridges": 43, "oxygens_on_one_Si": 10, "O_O_bonds": 0}, "structure_from_the_learned_potentials": {"cell_angstrom": [10.5, 10.5, 29.0], "elements": "Si O O O O Si Si O O O Si O Si O O Si Si O Si Si O O O O O O O Si O O Si O O O O O O O Si O Si Si O O Si O Si O O O O Si O O O O Si O O O Si O O Si O O Si O O Si Si Si O Hf Hf O O O O O O O O Hf O Hf O O O O O Hf O Hf O Hf O O O O O Hf Hf O O Hf Hf O O O O O Hf Hf O O O O Hf Hf O O O O Hf Hf O O O O Hf Hf O O Hf Hf O Hf Hf O O O Hf O O O O O O O Ti O Li Li O O O Ti O O Ti Ti Ti Ti O", "tags": "000001011011011100101010101100101100001101100101011011011110000110100100221222121111112221212121122121112212111222111122122112111222222112212211111111111111111111111", "positions_angstrom": [[2.89, 8.423, 6.049], [7.888, 6.806, 6.397], [8.286, 2.009, 7.375], [9.665, 8.575, 5.901], [4.387, 8.602, 5.473], [9.3, 3.808, 11.726], [6.776, 9.222, 8.93], [4.192, 3.466, 9.956], [1.175, 4.116, 13.778], [8.072, 8.752, 8.066], [9.356, 10.361, 12.403], [8.424, 6.983, 10.806], [1.938, 3.24, 7.116], [7.185, 0.076, 9.67], [7.69, 6.107, 16.345], [8.885, 5.568, 10.202], [1.843, 8.073, 8.59], [3.144, 2.26, 6.636], [8.239, 7.486, 12.337], [1.388, 6.0, 6.59], [6.047, 2.04, 10.863], [4.971, 0.527, 5.883], [2.482, 9.09, 12.753], [1.742, 9.541, 5.691], [10.182, 5.11, 11.139], [8.966, 5.626, 8.585], [7.997, 4.314, 10.826], [7.096, 4.613, 16.212], [0.643, 9.047, 8.049], [0.4, 2.81, 6.811], [0.381, 1.39, 10.391], [2.182, 4.626, 6.353], [4.245, 7.625, 11.576], [6.701, 2.006, 14.038], [7.006, 9.18, 5.638], [5.868, 2.868, 6.328], [1.496, 6.551, 8.122], [10.315, 5.756, 6.293], [2.644, 7.816, 11.759], [6.181, 8.159, 9.967], [8.16, 8.385, 6.472], [6.665, 0.584, 11.116], [7.983, 0.631, 12.011], [10.125, 0.452, 6.421], [8.85, 5.644, 6.962], [1.982, 1.727, 10.48], [0.329, 9.528, 6.511], [2.041, 8.068, 10.223], [4.987, 1.571, 8.387], [10.068, 2.561, 11.091], [2.159, 6.452, 12.542], [9.874, 1.693, 7.393], [0.046, 0.101, 11.314], [5.532, 10.044, 11.672], [2.157, 7.042, 5.613], [6.672, 7.858, 12.538], [5.617, 8.414, 11.463], [2.356, 4.114, 11.469], [8.614, 6.492, 13.531], [5.635, 9.435, 7.803], [4.702, 1.822, 6.794], [6.578, 3.609, 8.689], [3.113, 8.473, 7.666], [2.321, 4.86, 12.906], [9.409, 8.584, 15.516], [1.97, 3.516, 8.7], [2.613, 3.216, 10.162], [10.328, 1.296, 8.877], [8.047, 4.34, 6.497], [5.498, 2.682, 9.477], [7.188, 3.207, 7.219], [5.518, 9.542, 6.19], [3.426, 2.188, 21.699], [10.425, 0.717, 23.092], [1.515, 7.609, 17.956], [6.921, 2.187, 21.704], [5.17, 4.675, 23.469], [5.176, 7.116, 23.52], [2.347, 6.598, 16.447], [5.177, 9.924, 23.465], [6.507, 1.391, 18.457], [6.812, 3.971, 17.736], [8.624, 8.918, 19.837], [10.174, 10.431, 15.923], [3.586, 1.5, 18.426], [10.299, 5.118, 19.311], [10.422, 4.715, 21.512], [10.42, 7.439, 21.707], [10.43, 9.966, 21.508], [8.621, 3.527, 19.763], [1.678, 9.921, 23.463], [3.722, 5.301, 16.013], [3.423, 4.716, 21.513], [3.647, 5.151, 19.524], [10.423, 2.19, 21.706], [6.892, 5.028, 19.524], [4.014, 4.303, 17.752], [3.423, 7.436, 21.709], [8.671, 4.675, 23.468], [10.3, 6.649, 18.021], [6.928, 7.434, 21.701], [1.623, 2.452, 18.197], [4.926, 2.692, 14.43], [1.652, 8.822, 19.843], [1.677, 1.863, 23.515], [3.426, 0.717, 23.09], [3.267, 10.184, 19.45], [8.669, 7.119, 23.527], [1.91, 6.139, 19.33], [10.466, 2.257, 15.25], [8.504, 6.084, 19.594], [3.429, 9.961, 21.508], [6.924, 5.969, 23.096], [8.672, 3.305, 21.994], [5.169, 3.538, 19.871], [2.084, 3.586, 16.38], [3.342, 8.922, 17.858], [10.366, 5.676, 15.512], [6.922, 0.719, 23.095], [8.673, 8.555, 21.992], [5.216, 9.557, 19.786], [1.671, 4.671, 23.468], [8.677, 9.928, 23.46], [5.283, 6.235, 19.52], [8.598, 2.278, 17.952], [1.673, 8.552, 21.992], [1.593, 10.389, 15.197], [1.559, 0.885, 19.636], [0.278, 9.269, 17.63], [5.171, 1.868, 23.522], [5.172, 3.307, 21.994], [5.176, 8.553, 21.993], [1.667, 7.114, 23.521], [6.924, 9.965, 21.511], [10.419, 5.967, 23.097], [5.058, 8.62, 16.875], [1.7, 3.626, 19.774], [1.674, 3.305, 21.992], [3.42, 5.967, 23.099], [8.648, 0.797, 19.341], [8.671, 1.868, 23.521], [6.924, 4.712, 21.513], [10.395, 10.231, 19.368], [10.323, 3.736, 17.784], [9.582, 0.469, 13.883], [4.432, 9.462, 15.202], [6.824, 9.124, 17.774], [3.636, 4.564, 13.926], [8.275, 3.55, 15.835], [0.002, 1.241, 17.734], [3.058, 10.134, 14.204], [3.47, 1.407, 13.798], [1.45, 2.028, 13.965], [8.675, 7.58, 18.454], [9.174, 8.784, 12.462], [4.902, 2.184, 16.27], [5.751, 4.478, 15.324], [8.466, 2.126, 14.535], [8.42, 1.017, 16.239], [4.998, 6.759, 16.483], [0.484, 3.953, 15.561], [5.13, 2.494, 18.067], [9.067, 6.834, 15.281], [7.068, 10.031, 19.338], [8.927, 3.387, 13.22]]}, "structure_after_r2SCAN": {"cell_angstrom": [10.5, 10.5, 29.0], "elements": "Si O O O O Si Si O O O Si O Si O O Si Si O Si Si O O O O O O O Si O O Si O O O O O O O Si O Si Si O O Si O Si O O O O Si O O O O Si O O O Si O O Si O O Si O O Si Si Si O Hf Hf O O O O O O O O Hf O Hf O O O O O Hf O Hf O Hf O O O O O Hf Hf O O Hf Hf O O O O O Hf Hf O O O O Hf Hf O O O O Hf Hf O O O O Hf Hf O O Hf Hf O Hf Hf O O O Hf O O O O O O O Ti O Li Li O O O Ti O O Ti Ti Ti Ti O", "tags": "000001011011011100101010101100101100001101100101011011011110000110100100221222121111112221212121122121112212111222111122122112111222222112212211111111111111111111111", "positions_angstrom": [[2.89, 8.423, 6.049], [7.888, 6.806, 6.397], [8.286, 2.009, 7.375], [9.665, 8.575, 5.901], [4.387, 8.602, 5.473], [9.354, 3.92, 11.663], [6.776, 9.222, 8.93], [4.202, 3.537, 9.917], [1.162, 4.237, 13.591], [8.072, 8.752, 8.066], [9.327, 10.507, 12.33], [8.43, 7.079, 10.783], [1.938, 3.24, 7.116], [7.164, 0.09, 9.656], [7.786, 6.407, 16.2], [8.886, 5.664, 10.187], [1.843, 8.073, 8.59], [3.144, 2.26, 6.636], [8.232, 7.578, 12.319], [1.388, 6.0, 6.59], [5.972, 2.063, 10.854], [4.971, 0.527, 5.883], [2.487, 9.311, 12.659], [1.742, 9.541, 5.691], [10.212, 5.223, 11.076], [8.966, 5.626, 8.585], [8.017, 4.405, 10.811], [7.128, 4.955, 15.977], [0.643, 9.047, 8.049], [0.4, 2.81, 6.811], [0.412, 1.468, 10.372], [2.182, 4.626, 6.353], [4.21, 7.712, 11.61], [6.679, 2.263, 13.882], [7.006, 9.18, 5.638], [5.868, 2.868, 6.328], [1.496, 6.551, 8.122], [10.315, 5.756, 6.293], [2.618, 7.985, 11.736], [6.159, 8.183, 9.979], [8.16, 8.385, 6.472], [6.651, 0.636, 11.086], [7.995, 0.826, 11.916], [10.125, 0.452, 6.421], [8.85, 5.644, 6.962], [2.009, 1.82, 10.526], [0.329, 9.528, 6.511], [2.038, 8.161, 10.201], [4.987, 1.571, 8.387], [10.111, 2.667, 11.039], [2.042, 6.662, 12.508], [9.874, 1.693, 7.393], [0.065, 0.187, 11.295], [5.58, 10.075, 11.711], [2.157, 7.042, 5.613], [6.644, 7.832, 12.542], [5.611, 8.446, 11.478], [2.377, 4.342, 11.337], [8.715, 6.646, 13.516], [5.635, 9.435, 7.803], [4.702, 1.822, 6.794], [6.578, 3.609, 8.689], [3.113, 8.473, 7.666], [2.272, 5.068, 12.774], [9.573, 8.874, 15.314], [1.97, 3.516, 8.7], [2.629, 3.301, 10.15], [10.328, 1.296, 8.877], [8.047, 4.34, 6.497], [5.478, 2.704, 9.456], [7.188, 3.207, 7.219], [5.518, 9.542, 6.19], [3.371, 2.674, 21.439], [10.37, 1.204, 22.832], [1.492, 8.028, 17.733], [6.866, 2.674, 21.443], [5.115, 5.161, 23.209], [5.121, 7.602, 23.26], [2.439, 6.992, 16.311], [5.122, 10.411, 23.205], [6.436, 1.794, 18.229], [6.746, 4.358, 17.498], [8.589, 9.357, 19.588], [10.219, 10.791, 15.756], [3.544, 1.932, 18.209], [10.242, 5.573, 19.033], [10.367, 5.202, 21.252], [10.365, 7.925, 21.446], [10.375, 10.453, 21.248], [8.559, 3.986, 19.509], [1.623, 10.408, 23.203], [3.795, 5.73, 15.755], [3.368, 5.202, 21.253], [3.571, 5.591, 19.252], [10.368, 2.676, 21.446], [6.834, 5.495, 19.25], [3.992, 4.746, 17.487], [3.368, 7.923, 21.449], [8.616, 5.161, 23.207], [10.248, 7.071, 17.682], [6.873, 7.921, 21.44], [1.568, 2.847, 18.006], [4.927, 3.038, 14.197], [1.617, 9.257, 19.599], [1.622, 2.35, 23.255], [3.371, 1.204, 22.83], [3.223, 10.611, 19.193], [8.614, 7.606, 23.267], [1.806, 6.582, 19.12], [10.466, 2.453, 15.127], [8.451, 6.538, 19.312], [3.374, 10.448, 21.248], [6.869, 6.455, 22.836], [8.617, 3.791, 21.734], [5.106, 4.006, 19.616], [2.037, 3.85, 16.192], [3.313, 9.332, 17.613], [10.606, 5.989, 15.287], [6.867, 1.206, 22.834], [8.618, 9.041, 21.731], [5.165, 9.967, 19.538], [1.616, 5.158, 23.208], [8.622, 10.414, 23.2], [5.201, 6.687, 19.228], [8.546, 2.692, 17.744], [1.618, 9.039, 21.731], [1.647, 10.765, 15.019], [1.526, 1.308, 19.433], [0.269, 9.686, 17.444], [5.116, 2.354, 23.262], [5.117, 3.794, 21.734], [5.121, 9.039, 21.733], [1.612, 7.6, 23.261], [6.869, 10.451, 21.251], [10.364, 6.454, 22.837], [5.055, 9.001, 16.676], [1.676, 4.085, 19.529], [1.619, 3.792, 21.732], [3.365, 6.453, 22.839], [8.577, 1.237, 19.147], [8.616, 2.354, 23.261], [6.87, 5.199, 21.252], [10.335, 10.673, 19.152], [10.283, 4.139, 17.56], [9.54, 0.676, 13.778], [4.478, 9.86, 15.005], [6.819, 9.511, 17.55], [3.617, 4.856, 13.756], [8.289, 3.836, 15.683], [-0.061, 1.652, 17.581], [3.092, 10.471, 14.005], [3.497, 1.73, 13.563], [1.494, 2.266, 13.874], [8.599, 8.044, 18.164], [9.06, 8.949, 12.387], [4.855, 2.604, 16.048], [5.818, 4.836, 15.04], [8.422, 2.326, 14.411], [8.39, 1.308, 16.088], [5.084, 7.171, 16.157], [0.451, 4.192, 15.377], [5.081, 2.928, 17.836], [9.25, 7.116, 15.226], [7.019, 10.47, 19.101], [8.996, 3.585, 13.169]]}, "run_times": ["melt and quench of 2 cells with the learned potential PET-MAD, 64 runs (165 atoms): 2,270 to 5,485 s each on 4 vCPUs (AMD EPYC, Intel Xeon).", "r²SCAN relaxation, 128 runs (165 atoms): 124 to 843 s each on 16 vCPUs (AMD EPYC, Intel Xeon).", "HSE06 single point, 4 runs (165 atoms): 485 to 1,230 s each on 16 vCPUs (AMD EPYC, Intel Xeon)."]}